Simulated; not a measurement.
{"formula": "NaNdS2", "space_group": "R-3m", "property": "band gap", "method": {"name": "HSE06, without phonons or spin–orbit coupling", "program": "our DFT code", "known_error": "In our tests on six semiconductors with 4f electrons in the core, HSE06's gap was narrower than the measured one, mostly an edge of absorption, by 0.35 eV on average and by up to 0.6."}, "notes": ["HSE06's band edges were sought on its k-mesh, at points where the ground state's bands lie at or near their edges, and where its own levels pointed to a narrower gap. So a place that symmetry doesn't fix is usually taken from those bands, and is only rough.", "Real 4f levels can lie within the gap, and absorb light below it.", "Coordinates of k are in the reciprocal axes of the conventional cell.", "The remaining notes are on the crystal's structure and ground state.", "Nd is calculated as trivalent, with its 4f electrons held in the core, so their moment and levels are left out. Its PAW file is pslibrary's, regenerated with an added f projector that was set by agreement with VASP."], "caution": "The crystal's structure or ground state is in some doubt; see the notes after the results.", "structure": {"cell": {"a": 4.123, "c": 19.941}, "sites": [["Na", "3a", 0, 0, 0], ["Nd", "3b", 0, 0, 0.5], ["S", "6c", 0, 0, 0.2452]], "relaxed_in": "r²SCAN", "starting_structure": "a calculated one from the Materials Project"}, "values": {"band_gap_eV": 3.07, "gap_type": "indirect", "valence_top_at": "near k = (0.05, 0.07, 0.07)", "conduction_bottom_at": "zone-boundary point k = (0, 0.5, 1)", "least_direct_gap_eV": 3.72, "least_direct_gap_at": "zone-boundary point k = (0, 0.5, 1)"}, "ground_state": {"method": "r²SCAN", "program": "our DFT code", "energy_above_hull_meV_per_atom": 0, "band_gap_eV": 2.53, "magnetic_order_without_4f_moments": "none"}, "notes_on_the_results": {"notes": ["The remaining notes are on the crystal's structure and ground state.", "Only estimates put some other structures of this formula higher, so one may still be lower. They rest partly on a stored DFT result in VASP's r²SCAN, shifted by a fit to the scale of our DFT code's r²SCAN, and partly on a structure that a learned potential relaxed, and DFT didn't."]}, "run_times": {"this_property": ["Our DFT code, HSE06 single point with band energies (4 atoms, 108 k-points, bands at 3 k-points): 22 s on 16 vCPUs (AMD EPYC)."]}}